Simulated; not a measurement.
{"material": "WGe₂ on InAs(001)", "family": "semiconductors under one contact", "design": {"semiconductor": "InAs", "face": "(001)", "contact": "WGe2"}, "name": "WGe₂ on InAs(001)", "semiconductor": "InAs", "semiconductor_face": "(001)", "contact": "WGe2", "contact_structure": "MoSi₂ type", "contact_space_group": "I4/mmm", "spin": "none, so any magnetic order is left out", "terminating_element": null, "segregated_element": null, "method": "Periodic cells of alternating semiconductor and contact, each with two interfaces and its own orientation of the contact, which takes the strain. The learned potential PET-MAD chose each cell's endings and arrangement. Our DFT code then relaxed all but the semiconductor's middle in r²SCAN (PAW, 480 eV). A barrier joins r²SCAN's Fermi level to the bulk's HSE06 band edges through the electrostatic potential in that middle, with spin–orbit coupling in the valence edge. It and the interface energy are means of the cell's two interfaces. The interface energy is against the bulk semiconductor and the strained contact, whose strain energy is the learned potential's, at the chemical potentials given, which are in the middle of any range that is left free, and against the pure element for any added atoms. That with no reservoir has each cell at the potentials that favour it least, of those that the two crystals allow. A relaxation has settled once its forces are under 0.12 eV/Å and the next step promises under 0.03 eV, or once they are under 0.35 eV/Å and two steps have gained under 0.03 eV.", "check_against_measurements": {"summary": "The calculated electron barriers were compared with 84 published values, for cleanly laid metals and a few silicides on 16 semiconductors, and their difference between two semiconductors under one contact was 0.42 eV off (root mean square), or 0.38 eV without two partly finished cases. Diamond, SiC, GaN and ZnO were then set aside, as their barriers had been 0.6 to 1.2 eV off in separate checks of changing the contact, and on the other eleven it was 0.30 eV off, against 0.58 eV for predicting none, with barriers that were 0.16 eV too low on average, and nearly 0.4 eV on ZnS, ZnTe and CdTe. The difference between two contacts on one III–V crystal was worse than predicting none, and so was that between two nitrides or other such compounds on Si or Ge. On Ge, counting a later comparison, six of the seven contacts that were calculated under 0.35 eV measure 0.49 to 0.60. The ordered alloys, InAs, GaSb, AlSb, AlP, BP, BAs, BeTe, CdSe, the polar faces of CdS, compound contacts on any of these but Si and Ge, hole barriers, interface energies and the effect of changing the face are unchecked.", "properties": {"electron barrier": {"bar": "missed, with an error in a change of 0.42 eV, against a bar of 0.40 and 1.50 for predicting no change, once two partly finished cases are counted", "least_change_taken_as_resolved": "0.45 eV"}}, "failed": {"a barrier's change between two contacts on one III–V crystal": "an error in a change of 0.22 eV, against a bar of 0.40 and 0.17 for predicting no change", "a barrier's change between two nitrides or other such compounds on Si or Ge": "an error in a change of 0.36 eV, against a bar of 0.40 and 0.26 for predicting no change"}}, "notes": ["arsenic's chemical potential is against its layers as r²SCAN relaxed them, which lie much further apart than in grey arsenic", "every interface is clean and at 0 K; the search lets the outer 3 to 4 Å of each crystal mix, which for a reactive metal can take up most or all of the contact, as that may be only 11 Å thick", "the search is short and can miss the lowest arrangement, and the barriers have no image lowering or band bending", "the k-mesh is shifted to leave out the zone's centre, so states at a band's very edge aren't sampled; a negative barrier means that the Fermi level lies in the band, and its size is rough", "VASP supplied the band edges' small steps from the k-mesh to the true extrema, and the spin–orbit shift"], "caution": "Some of these results are doubtful; see the notes after them.", "electron_barrier_eV": -0.41, "hole_barrier_eV": 0.66, "hse06_band_gap_eV": 0.25, "interface_energy_J_per_m2": 1.15, "interface_energy_with_no_reservoir_J_per_m2": 1.29, "values_are": "means over the cells", "cells_without_a_result": 0, "barrier_standard_error_eV": 0.08, "barrier_standard_error_is": "from these cells' scatter", "chemical_potentials_against_the_elements_eV": {"In": -0.39, "As": -0.39, "W": 0.13, "Ge": 0.13}, "cells": [{"contact_face": "(101)", "contact_strains_percent": [-2.2, -2.5], "area_angstrom2": 111.9, "formula": "As42Ge80In48W32", "electron_barrier_eV": -0.62, "hole_barrier_eV": 0.86, "interface_energy_J_per_m2": 1.08, "rough_electron_barriers_at_the_semiconductors_upper_and_lower_faces_from_the_field_in_its_middle_eV": [-0.69, -0.54], "k_mesh": [4, 2, 1], "largest_force_eV_per_angstrom": 0.031, "relaxation_settled": true, "thickest_mixed_layer_angstrom": 0.0, "contact_atoms": 112, "contact_atoms_over_3.6_angstrom_from_the_semiconductors": 86, "structure_from_the_learned_potential": {"lattice_angstrom": [[8.638, 0.0, 0.0], [0.0, 12.957, 0.0], [1.667, -0.011, 39.175]], "species": ["Ge", "Ge", "Ge", "Ge", "Ge", "Ge", "Ge", "Ge", "W", "W", "W", "W", "W", "W", "W", "W", "Ge", "Ge", "Ge", "Ge", "Ge", "Ge", "Ge", "Ge", "Ge", "Ge", "Ge", "Ge", "Ge", "Ge", "Ge", "Ge", "In", "In", "In", "In", "In", "In", "As", "As", "As", "As", "As", "As", "In", "In", "In", "In", "In", "In", "As", "As", "As", "As", "As", "As", "In", "In", "In", "In", "In", "In", "As", "As", "As", "As", "As", "As", "In", "In", "In", "In", "In", "In", "As", "As", "As", "As", "As", "As", "In", "In", "In", "In", "In", "In", "As", "As", "As", "As", "As", "As", "In", "In", "In", "In", "In", "In", "As", "As", "As", "As", "As", "As", "In", "In", "In", "In", "In", "In", "As", "As", "As", "As", "As", "As", "In", "In", "In", "In", "In", "In", "Ge", "Ge", "Ge", "Ge", "Ge", "Ge", "Ge", "Ge", "Ge", "Ge", "Ge", "Ge", "Ge", "Ge", "Ge", "Ge", "W", "W", "W", "W", "W", "W", "W", "W", "Ge", "Ge", "Ge", "Ge", "Ge", "Ge", "Ge", "Ge", "Ge", "Ge", "Ge", "Ge", "Ge", "Ge", "Ge", "Ge", "W", "W", "W", "W", "W", "W", "W", "W", "Ge", "Ge", "Ge", "Ge", "Ge", "Ge", "Ge", "Ge", "Ge", "Ge", "Ge", "Ge", "Ge", "Ge", "Ge", "Ge", "W", "W", "W", "W", "W", "W", "W", "W", "Ge", "Ge", "Ge", "Ge", "Ge", "Ge", "Ge", "Ge"], "cartesian_positions_angstrom": [[1.476, 4.069, -16.463], [5.794, 8.928, -16.462], [5.793, 12.168, -16.452], [1.475, 0.829, -16.451], [1.481, 10.545, -16.439], [1.474, 7.312, -16.445], [5.799, 2.454, -16.438], [5.795, 5.685, -16.443], [8.289, 2.446, -15.489], [3.97, 10.547, -15.49], [3.964, 7.302, -15.458], [8.284, 5.692, -15.46], [8.283, 12.165, -15.399], [3.964, 0.83, -15.404], [8.285, 8.926, -15.351], [3.965, 4.069, -15.349], [2.116, 12.173, -14.393], [6.433, 0.823, -14.394], [6.418, 7.32, -14.387], [2.099, 5.679, -14.387], [2.111, 8.92, -14.379], [6.431, 4.074, -14.375], [6.419, 10.539, -14.369], [2.1, 2.46, -14.372], [8.612, 4.022, -13.211], [4.292, 8.966, -13.211], [0.034, 0.943, -13.207], [0.108, 10.59, -13.209], [4.353, 12.041, -13.203], [4.372, 5.798, -13.208], [4.419, 2.383, -13.207], [0.047, 7.174, -13.202], [6.675, 2.155, -11.523], [2.365, 10.773, -11.525], [2.24, 6.43, -11.466], [6.555, 6.512, -11.466], [6.587, 10.848, -11.448], [2.258, 2.097, -11.45], [6.489, 4.319, -9.968], [2.165, 8.616, -9.962], [6.432, 8.671, -9.939], [2.114, 4.272, -9.938], [2.163, 12.904, -9.924], [6.478, 0.032, -9.916], [4.306, 4.313, -8.424], [8.621, 8.636, -8.421], [8.616, 4.316, -8.377], [8.639, -0.003, -8.38], [4.315, 12.952, -8.376], [4.295, 8.632, -8.377], [4.322, 2.165, -6.888], [4.32, 6.462, -6.889], [4.318, 10.791, -6.874], [-0.001, 2.156, -6.875], [-0.0, 6.485, -6.889], [0.004, 10.785, -6.888], [6.478, 10.797, -5.344], [6.478, 2.16, -5.344], [6.478, 6.478, -5.344], [2.16, 10.797, -5.344], [2.16, 2.16, -5.344], [2.16, 6.478, -5.344], [6.478, 0.0, -3.818], [6.478, 4.319, -3.818], [6.478, 8.638, -3.818], [2.16, 0.0, -3.818], [2.16, 4.319, -3.818], [2.16, 8.638, -3.818], [0.0, 8.638, -2.29], [0.0, 0.0, -2.29], [0.0, 4.319, -2.29], [4.319, 8.638, -2.29], [4.319, 0.0, -2.29], [4.319, 4.319, -2.29], [0.0, 10.797, -0.764], [0.0, 2.16, -0.764], [0.0, 6.478, -0.764], [4.319, 10.797, -0.764], [4.319, 2.16, -0.764], [4.319, 6.478, -0.764], [2.16, 6.478, 0.764], [2.16, 10.797, 0.764], [2.16, 2.16, 0.764], [6.478, 6.478, 0.764], [6.478, 10.797, 0.764], [6.478, 2.16, 0.764], [2.16, 8.638, 2.29], [2.16, 0.0, 2.29], [2.16, 4.319, 2.29], [6.478, 8.638, 2.29], [6.478, 0.0, 2.29], [6.478, 4.319, 2.29], [4.319, 4.319, 3.818], [4.319, 8.638, 3.818], [4.319, 0.0, 3.818], [0.0, 4.319, 3.818], [0.0, 8.638, 3.818], [0.0, 0.0, 3.818], [4.319, 6.478, 5.344], [4.319, 10.797, 5.344], [4.319, 2.16, 5.344], [0.0, 6.478, 5.344], [0.0, 10.797, 5.344], [0.0, 2.16, 5.344], [6.484, 2.158, 6.858], [6.477, 6.476, 6.829], [6.47, 10.818, 6.852], [2.151, 2.154, 6.853], [2.159, 6.494, 6.828], [2.164, 10.817, 6.857], [6.487, 4.344, 8.4], [2.163, 8.626, 8.394], [2.244, 4.346, 8.398], [2.168, 0.013, 8.428], [6.56, 8.624, 8.395], [6.486, 12.957, 8.426], [0.068, 4.445, 9.815], [4.381, 8.534, 9.805], [4.338, 0.088, 9.951], [0.016, 12.882, 9.949], [0.052, 8.583, 9.997], [4.373, 4.384, 10.0], [8.487, 10.692, 11.721], [4.166, 2.278, 11.723], [4.249, 6.263, 11.936], [8.57, 6.709, 11.933], [8.31, 1.288, 12.151], [3.994, 11.68, 12.155], [3.903, 9.146, 12.258], [8.22, 3.819, 12.265], [5.856, 4.055, 12.806], [1.538, 8.914, 12.804], [1.727, 12.179, 12.915], [6.045, 0.791, 12.917], [6.612, 7.341, 13.28], [2.292, 5.63, 13.281], [2.379, 2.443, 13.381], [6.699, 10.529, 13.379], [4.924, 5.723, 14.493], [0.606, 7.252, 14.494], [0.664, 0.854, 14.539], [4.884, 2.427, 14.527], [0.564, 10.549, 14.526], [4.984, 12.122, 14.542], [5.02, 8.929, 14.564], [0.702, 4.048, 14.567], [3.068, 10.523, 15.219], [7.387, 2.454, 15.22], [3.077, 7.374, 15.229], [7.396, 5.604, 15.232], [3.096, 0.739, 15.326], [7.415, 12.237, 15.325], [7.439, 8.888, 15.424], [3.121, 4.088, 15.425], [1.253, 12.136, 16.485], [5.573, 0.841, 16.486], [1.242, 2.433, 16.522], [5.595, 4.053, 16.458], [1.241, 5.703, 16.504], [5.558, 7.274, 16.503], [1.277, 8.924, 16.457], [5.562, 10.543, 16.521], [3.75, 12.158, 17.562], [8.07, 0.819, 17.562], [3.747, 2.438, 17.563], [8.067, 4.06, 17.56], [3.75, 5.678, 17.555], [8.068, 7.299, 17.554], [3.748, 8.917, 17.56], [8.066, 10.538, 17.563], [6.242, 12.159, 18.568], [1.924, 0.815, 18.568], [6.243, 2.44, 18.564], [1.92, 4.059, 18.575], [6.244, 5.675, 18.56], [1.924, 7.3, 18.561], [6.24, 8.915, 18.574], [1.924, 10.535, 18.563], [0.03, 12.158, 19.588], [4.348, 0.819, 19.588], [0.024, 2.44, 19.587], [4.351, 4.059, 19.58], [0.026, 5.677, 19.588], [4.344, 7.299, 19.589], [0.032, 8.917, 19.58], [4.343, 10.536, 19.587], [2.516, 12.156, 20.666], [6.835, 0.818, 20.666], [2.526, 2.438, 20.654], [6.829, 4.058, 20.676], [2.522, 5.677, 20.655], [6.841, 7.297, 20.655], [2.51, 8.916, 20.675], [6.846, 10.535, 20.654], [5.011, 12.153, 21.678], [0.692, 0.82, 21.678], [5.018, 2.435, 21.706], [0.691, 4.057, 21.672], [5.014, 5.679, 21.691], [0.694, 7.294, 21.69], [5.01, 8.916, 21.672], [0.699, 10.537, 21.707]]}, "structure_relaxed_in_r2scan": {"lattice_angstrom": [[8.638, 0.0, 0.0], [0.0, 12.957, 0.0], [1.848, -0.005, 39.195]], "species": ["Ge", "Ge", "Ge", "Ge", "Ge", "Ge", "Ge", "Ge", "W", "W", "W", "W", "W", "W", "W", "W", "Ge", "Ge", "Ge", "Ge", "Ge", "Ge", "Ge", "Ge", "Ge", "Ge", "Ge", "Ge", "Ge", "Ge", "Ge", "Ge", "In", "In", "In", "In", "In", "In", "As", "As", "As", "As", "As", "As", "In", "In", "In", "In", "In", "In", "As", "As", "As", "As", "As", "As", "In", "In", "In", "In", "In", "In", "As", "As", "As", "As", "As", "As", "In", "In", "In", "In", "In", "In", "As", "As", "As", "As", "As", "As", "In", "In", "In", "In", "In", "In", "As", "As", "As", "As", "As", "As", "In", "In", "In", "In", "In", "In", "As", "As", "As", "As", "As", "As", "In", "In", "In", "In", "In", "In", "As", "As", "As", "As", "As", "As", "In", "In", "In", "In", "In", "In", "Ge", "Ge", "Ge", "Ge", "Ge", "Ge", "Ge", "Ge", "Ge", "Ge", "Ge", "Ge", "Ge", "Ge", "Ge", "Ge", "W", "W", "W", "W", "W", "W", "W", "W", "Ge", "Ge", "Ge", "Ge", "Ge", "Ge", "Ge", "Ge", "Ge", "Ge", "Ge", "Ge", "Ge", "Ge", "Ge", "Ge", "W", "W", "W", "W", "W", "W", "W", "W", "Ge", "Ge", "Ge", "Ge", "Ge", "Ge", "Ge", "Ge", "Ge", "Ge", "Ge", "Ge", "Ge", "Ge", "Ge", "Ge", "W", "W", "W", "W", "W", "W", "W", "W", "Ge", "Ge", "Ge", "Ge", "Ge", "Ge", "Ge", "Ge"], "cartesian_positions_angstrom": [[1.343, 4.069, -16.437], [5.662, 8.921, -16.436], [5.659, 12.17, -16.421], [1.34, 0.821, -16.42], [1.336, 10.539, -16.411], [1.337, 7.314, -16.418], [5.655, 2.452, -16.411], [5.656, 5.676, -16.418], [8.172, 2.444, -15.497], [3.854, 10.546, -15.498], [3.847, 7.293, -15.458], [8.167, 5.697, -15.463], [8.164, 12.158, -15.364], [3.845, 0.834, -15.37], [8.168, 8.923, -15.307], [3.849, 4.067, -15.305], [1.994, 12.168, -14.334], [6.311, 0.822, -14.336], [6.292, 7.32, -14.352], [1.971, 5.669, -14.351], [2.006, 8.919, -14.308], [6.326, 4.071, -14.306], [6.28, 10.528, -14.33], [1.961, 2.464, -14.332], [8.527, 4.009, -13.261], [4.21, 8.992, -13.262], [-0.033, 1.001, -13.265], [0.06, 10.579, -13.254], [4.281, 11.995, -13.267], [4.345, 5.833, -13.255], [4.378, 2.406, -13.254], [0.022, 7.151, -13.255], [6.611, 2.116, -11.569], [2.3, 10.832, -11.576], [2.232, 6.444, -11.519], [6.552, 6.513, -11.521], [6.53, 10.783, -11.502], [2.212, 2.172, -11.502], [6.513, 4.306, -9.987], [2.192, 8.649, -9.985], [6.475, 8.641, -9.914], [2.157, 4.314, -9.915], [2.157, 12.965, -9.94], [6.474, -0.013, -9.935], [4.348, 4.319, -8.423], [8.666, 8.636, -8.421], [8.625, 4.318, -8.391], [8.631, 0.003, -8.401], [4.309, 12.952, -8.4], [4.305, 8.637, -8.391], [4.327, 2.162, -6.876], [4.324, 6.471, -6.873], [4.318, 10.796, -6.864], [-0.0, 2.159, -6.865], [0.005, 6.484, -6.872], [0.008, 10.794, -6.877], [6.478, 10.797, -5.344], [6.478, 2.16, -5.344], [6.478, 6.478, -5.344], [2.16, 10.797, -5.344], [2.16, 2.16, -5.344], [2.16, 6.478, -5.344], [6.478, 0.0, -3.818], [6.478, 4.319, -3.818], [6.478, 8.638, -3.818], [2.16, 0.0, -3.818], [2.16, 4.319, -3.818], [2.16, 8.638, -3.818], [0.0, 8.638, -2.29], [0.0, 0.0, -2.29], [0.0, 4.319, -2.29], [4.319, 8.638, -2.29], [4.319, 0.0, -2.29], [4.319, 4.319, -2.29], [0.0, 10.797, -0.764], [0.0, 2.16, -0.764], [0.0, 6.478, -0.764], [4.319, 10.797, -0.764], [4.319, 2.16, -0.764], [4.319, 6.478, -0.764], [2.16, 6.478, 0.764], [2.16, 10.797, 0.764], [2.16, 2.16, 0.764], [6.478, 6.478, 0.764], [6.478, 10.797, 0.764], [6.478, 2.16, 0.764], [2.16, 8.638, 2.29], [2.16, 0.0, 2.29], [2.16, 4.319, 2.29], [6.478, 8.638, 2.29], [6.478, 0.0, 2.29], [6.478, 4.319, 2.29], [4.319, 4.319, 3.818], [4.319, 8.638, 3.818], [4.319, 0.0, 3.818], [0.0, 4.319, 3.818], [0.0, 8.638, 3.818], [0.0, 0.0, 3.818], [4.319, 6.478, 5.344], [4.319, 10.797, 5.344], [4.319, 2.16, 5.344], [0.0, 6.478, 5.344], [0.0, 10.797, 5.344], [0.0, 2.16, 5.344], [6.491, 2.149, 6.887], [6.476, 6.47, 6.848], [6.463, 10.819, 6.881], [2.144, 2.14, 6.88], [2.157, 6.491, 6.848], [2.172, 10.809, 6.887], [6.443, 4.343, 8.413], [2.126, 8.616, 8.415], [2.213, 4.344, 8.394], [2.18, 0.002, 8.45], [6.53, 8.615, 8.395], [6.5, 12.958, 8.451], [0.032, 4.53, 9.828], [4.351, 8.428, 9.834], [4.351, 0.175, 10.0], [0.032, 12.794, 10.004], [-0.001, 8.627, 10.039], [4.318, 4.338, 10.038], [8.46, 10.681, 11.794], [4.141, 2.29, 11.797], [4.195, 6.18, 11.959], [8.513, 6.793, 11.963], [8.419, 1.294, 12.12], [4.098, 11.689, 12.124], [3.96, 9.168, 12.253], [8.277, 3.817, 12.255], [5.962, 4.076, 12.873], [1.646, 8.903, 12.875], [1.96, 12.179, 13.092], [6.287, 0.801, 13.096], [6.564, 7.316, 13.27], [2.248, 5.663, 13.271], [2.321, 2.459, 13.34], [6.641, 10.521, 13.34], [4.949, 5.707, 14.513], [0.631, 7.273, 14.514], [0.687, 0.842, 14.548], [4.916, 2.434, 14.517], [0.596, 10.545, 14.517], [5.007, 12.139, 14.549], [5.032, 8.918, 14.581], [0.713, 4.062, 14.582], [3.11, 10.518, 15.198], [7.428, 2.464, 15.199], [3.116, 7.357, 15.245], [7.435, 5.624, 15.245], [3.133, 0.758, 15.311], [7.452, 12.221, 15.313], [7.462, 8.894, 15.389], [3.144, 4.085, 15.39], [1.285, 12.141, 16.495], [5.604, 0.839, 16.496], [1.277, 2.435, 16.51], [5.616, 4.052, 16.479], [1.278, 5.699, 16.508], [5.597, 7.281, 16.508], [1.297, 8.928, 16.48], [5.596, 10.545, 16.51], [3.784, 12.155, 17.581], [8.103, 0.825, 17.58], [3.786, 2.442, 17.579], [8.101, 4.06, 17.588], [3.785, 5.684, 17.573], [8.104, 7.297, 17.573], [3.782, 8.92, 17.588], [8.105, 10.539, 17.579], [6.281, 12.161, 18.581], [1.962, 0.819, 18.58], [6.281, 2.441, 18.578], [1.959, 4.061, 18.584], [6.28, 5.679, 18.579], [1.961, 7.302, 18.579], [6.278, 8.919, 18.584], [1.962, 10.539, 18.579], [0.067, 12.154, 19.62], [4.386, 0.826, 19.62], [0.065, 2.439, 19.623], [4.387, 4.058, 19.611], [0.064, 5.683, 19.622], [4.383, 7.297, 19.622], [0.068, 8.923, 19.611], [4.384, 10.541, 19.623], [2.558, 12.162, 20.69], [6.877, 0.819, 20.69], [2.567, 2.443, 20.67], [6.871, 4.061, 20.695], [2.564, 5.677, 20.672], [6.883, 7.303, 20.673], [2.552, 8.919, 20.695], [6.886, 10.538, 20.67], [5.059, 12.158, 21.713], [0.74, 0.823, 21.714], [5.063, 2.44, 21.743], [0.738, 4.062, 21.704], [5.06, 5.683, 21.723], [0.741, 7.298, 21.722], [5.057, 8.919, 21.704], [0.744, 10.54, 21.744]]}}, {"contact_face": "(101)", "contact_strains_percent": [4.0, -2.2], "area_angstrom2": 74.6, "formula": "As29Ge49In32W20", "electron_barrier_eV": -0.47, "hole_barrier_eV": 0.72, "interface_energy_J_per_m2": 1.03, "k_mesh": [4, 4, 1], "largest_force_eV_per_angstrom": 0.1, "relaxation_settled": true, "thickest_mixed_layer_angstrom": 0.1, "contact_atoms": 69, "contact_atoms_over_3.6_angstrom_from_the_semiconductors": 50, "structure_from_the_learned_potential": {"lattice_angstrom": [[-8.638, 0.0, 0.0], [-4.319, -8.638, 0.0], [2.613, -3.01, 38.808]], "species": ["Ge", "Ge", "Ge", "Ge", "Ge", "W", "W", "W", "W", "W", "Ge", "Ge", "Ge", "Ge", "Ge", "As", "Ge", "Ge", "Ge", "Ge", "In", "In", "In", "In", "As", "As", "As", "As", "In", "In", "In", "In", "As", "As", "As", "As", "In", "In", "In", "In", "As", "As", "As", "As", "In", "In", "In", "In", "As", "As", "As", "As", "In", "In", "In", "In", "As", "As", "As", "As", "In", "In", "In", "In", "As", "As", "As", "As", "In", "In", "In", "In", "As", "As", "As", "As", "In", "In", "In", "In", "Ge", "Ge", "Ge", "Ge", "Ge", "Ge", "Ge", "Ge", "Ge", "Ge", "W", "W", "W", "W", "W", "Ge", "Ge", "Ge", "Ge", "Ge", "Ge", "Ge", "Ge", "Ge", "Ge", "W", "W", "W", "W", "W", "Ge", "Ge", "Ge", "Ge", "Ge", "Ge", "Ge", "Ge", "Ge", "Ge", "W", "W", "W", "W", "W", "Ge", "Ge", "Ge", "Ge", "Ge"], "cartesian_positions_angstrom": [[-10.116, -8.642, -16.391], [-1.481, -1.742, -16.367], [-5.799, -6.901, -16.367], [-5.786, -3.452, -16.372], [-10.106, -5.193, -16.37], [-3.983, -1.714, -15.398], [-8.301, -6.928, -15.396], [-3.979, -5.17, -15.328], [-8.299, -3.471, -15.325], [-12.605, -8.64, -15.282], [-6.392, -8.642, -14.384], [-6.457, -5.176, -14.37], [-2.139, -3.467, -14.368], [-6.452, -1.729, -14.368], [-10.772, -6.915, -14.368], [-8.491, -8.644, -13.324], [-8.681, -5.348, -13.217], [-4.366, -3.308, -13.219], [-4.397, -6.821, -13.211], [-8.714, -1.831, -13.208], [-6.62, -6.408, -11.497], [-2.301, -2.253, -11.495], [-10.868, -6.46, -11.455], [-6.544, -2.195, -11.454], [-2.183, -0.011, -10.023], [-6.419, -0.007, -9.966], [-6.468, -4.314, -9.887], [-10.788, -4.345, -9.884], [-12.956, -8.643, -8.466], [-8.607, -8.642, -8.401], [-4.309, -4.32, -8.351], [-8.626, -4.327, -8.352], [-4.322, -6.509, -6.894], [-8.632, -6.497, -6.872], [-8.641, -2.139, -6.894], [-4.314, -2.151, -6.872], [-6.478, -2.16, -5.344], [-2.16, -2.16, -5.344], [-6.478, -6.478, -5.344], [-10.797, -6.478, -5.344], [-6.478, 0.0, -3.818], [-2.16, 0.0, -3.818], [-6.478, -4.319, -3.818], [-2.16, -4.319, -3.818], [-4.319, -4.319, -2.29], [-8.638, -4.319, -2.29], [-8.638, 0.0, -2.29], [-4.319, 0.0, -2.29], [-4.319, -2.16, -0.764], [-8.638, -2.16, -0.764], [-4.319, -6.478, -0.764], [-8.638, -6.478, -0.764], [-10.797, -6.478, 0.764], [-6.478, -6.478, 0.764], [-6.478, -2.16, 0.764], [-2.16, -2.16, 0.764], [-2.16, -4.319, 2.29], [-6.478, -4.319, 2.29], [-6.478, 0.0, 2.29], [-2.16, 0.0, 2.29], [-4.319, 0.0, 3.818], [0.0, 0.0, 3.818], [-4.319, -4.319, 3.818], [-8.638, -4.319, 3.818], [-8.638, -6.478, 5.344], [-4.319, -6.478, 5.344], [-4.319, -2.16, 5.344], [-8.638, -2.16, 5.344], [-2.158, -2.154, 6.838], [-6.477, -2.155, 6.837], [-10.815, -6.472, 6.862], [-6.461, -6.471, 6.87], [-6.526, -0.02, 8.389], [-2.211, -4.289, 8.392], [-2.183, -0.017, 8.418], [-6.504, -4.291, 8.419], [-8.697, -4.336, 9.912], [-8.694, -8.608, 9.91], [-8.685, -0.246, 9.932], [-4.37, -4.063, 9.939], [-8.431, -6.472, 11.672], [-8.572, -2.508, 11.86], [-4.255, -1.796, 11.862], [-12.493, -7.736, 12.18], [-3.851, -5.212, 12.187], [-10.148, -4.746, 12.752], [-10.154, -8.2, 12.755], [-2.22, -1.238, 13.184], [-6.535, -3.072, 13.179], [-6.634, -6.472, 13.314], [-4.907, -1.336, 14.375], [-9.226, -2.968, 14.374], [-4.998, -4.762, 14.445], [-4.997, -8.176, 14.444], [-9.172, -6.471, 14.419], [-7.399, -1.21, 15.034], [-3.08, -3.093, 15.045], [-11.706, -6.47, 15.085], [-7.434, -8.238, 15.262], [-7.434, -4.702, 15.26], [-1.221, -1.316, 16.337], [-5.545, -2.984, 16.339], [-9.913, -4.744, 16.289], [-5.54, -6.468, 16.361], [-9.915, -8.197, 16.289], [-3.749, -1.283, 17.386], [-8.065, -3.022, 17.391], [-3.751, -4.741, 17.387], [-8.068, -6.472, 17.406], [-12.388, -8.196, 17.388], [-6.261, -1.284, 18.347], [-1.944, -3.015, 18.344], [-6.256, -4.743, 18.369], [-10.577, -6.468, 18.344], [-6.256, -8.197, 18.364], [-8.679, -1.284, 19.36], [-4.364, -3.018, 19.367], [-8.687, -4.738, 19.353], [-4.358, -6.468, 19.361], [-8.687, -8.205, 19.356], [-2.549, -1.289, 20.417], [-6.856, -3.013, 20.442], [-2.548, -4.742, 20.416], [-6.86, -6.476, 20.431], [-11.179, -8.192, 20.425], [-5.058, -1.274, 21.424], [-9.366, -3.014, 21.395], [-5.057, -4.753, 21.428], [-9.367, -6.467, 21.398], [-5.049, -8.197, 21.404]]}, "structure_relaxed_in_r2scan": {"lattice_angstrom": [[-8.638, 0.0, 0.0], [-4.319, -8.638, 0.0], [2.471, -3.0, 38.785]], "species": ["Ge", "Ge", "Ge", "Ge", "Ge", "W", "W", "W", "W", "W", "Ge", "Ge", "Ge", "Ge", "Ge", "As", "Ge", "Ge", "Ge", "Ge", "In", "In", "In", "In", "As", "As", "As", "As", "In", "In", "In", "In", "As", "As", "As", "As", "In", "In", "In", "In", "As", "As", "As", "As", "In", "In", "In", "In", "As", "As", "As", "As", "In", "In", "In", "In", "As", "As", "As", "As", "In", "In", "In", "In", "As", "As", "As", "As", "In", "In", "In", "In", "As", "As", "As", "As", "In", "In", "In", "In", "Ge", "Ge", "Ge", "Ge", "Ge", "Ge", "Ge", "Ge", "Ge", "Ge", "W", "W", "W", "W", "W", "Ge", "Ge", "Ge", "Ge", "Ge", "Ge", "Ge", "Ge", "Ge", "Ge", "W", "W", "W", "W", "W", "Ge", "Ge", "Ge", "Ge", "Ge", "Ge", "Ge", "Ge", "Ge", "Ge", "W", "W", "W", "W", "W", "Ge", "Ge", "Ge", "Ge", "Ge"], "cartesian_positions_angstrom": [[-10.058, -8.642, -16.398], [-1.41, -1.738, -16.373], [-5.727, -6.904, -16.375], [-5.722, -3.45, -16.377], [-10.044, -5.195, -16.373], [-3.941, -1.706, -15.398], [-8.26, -6.932, -15.397], [-3.94, -5.163, -15.291], [-8.257, -3.475, -15.286], [-12.574, -8.639, -15.246], [-6.384, -8.651, -14.37], [-6.425, -5.194, -14.375], [-2.103, -3.467, -14.371], [-6.407, -1.73, -14.366], [-10.726, -6.933, -14.364], [-8.501, -8.635, -13.358], [-8.655, -5.351, -13.254], [-4.332, -3.297, -13.255], [-4.378, -6.842, -13.242], [-8.695, -1.798, -13.239], [-6.569, -6.393, -11.553], [-2.247, -2.25, -11.551], [-10.819, -6.48, -11.511], [-6.494, -2.158, -11.51], [-2.218, -0.0, -10.034], [-6.455, -0.0, -9.94], [-6.472, -4.292, -9.912], [-10.792, -4.348, -9.911], [-12.994, -8.639, -8.466], [-8.619, -8.637, -8.398], [-4.309, -4.313, -8.375], [-8.627, -4.324, -8.376], [-4.327, -6.497, -6.886], [-8.636, -6.486, -6.863], [-8.646, -2.142, -6.886], [-4.318, -2.151, -6.863], [-6.478, -2.16, -5.344], [-2.16, -2.16, -5.344], [-6.478, -6.478, -5.344], [-10.797, -6.478, -5.344], [-6.478, 0.0, -3.818], [-2.16, 0.0, -3.818], [-6.478, -4.319, -3.818], [-2.16, -4.319, -3.818], [-4.319, -4.319, -2.29], [-8.638, -4.319, -2.29], [-8.638, 0.0, -2.29], [-4.319, 0.0, -2.29], [-4.319, -2.16, -0.764], [-8.638, -2.16, -0.764], [-4.319, -6.478, -0.764], [-8.638, -6.478, -0.764], [-10.797, -6.478, 0.764], [-6.478, -6.478, 0.764], [-6.478, -2.16, 0.764], [-2.16, -2.16, 0.764], [-2.16, -4.319, 2.29], [-6.478, -4.319, 2.29], [-6.478, 0.0, 2.29], [-2.16, 0.0, 2.29], [-4.319, 0.0, 3.818], [0.0, 0.0, 3.818], [-4.319, -4.319, 3.818], [-8.638, -4.319, 3.818], [-8.638, -6.478, 5.344], [-4.319, -6.478, 5.344], [-4.319, -2.16, 5.344], [-8.638, -2.16, 5.344], [-2.154, -2.157, 6.86], [-6.477, -2.17, 6.861], [-10.819, -6.482, 6.889], [-6.45, -6.48, 6.896], [-6.488, -0.033, 8.413], [-2.184, -4.296, 8.411], [-2.157, -0.025, 8.428], [-6.473, -4.301, 8.435], [-8.667, -4.465, 9.943], [-8.657, -8.588, 9.962], [-8.646, -0.328, 9.963], [-4.332, -3.937, 9.978], [-8.445, -6.505, 11.752], [-8.435, -2.638, 11.827], [-4.07, -1.683, 11.944], [-12.588, -7.696, 12.162], [-3.94, -5.182, 12.184], [-10.295, -4.706, 12.858], [-10.33, -8.22, 12.865], [-1.906, -1.233, 12.974], [-6.457, -3.045, 13.138], [-6.583, -6.458, 13.261], [-4.966, -1.316, 14.417], [-9.252, -2.982, 14.42], [-5.014, -4.754, 14.485], [-5.0, -8.176, 14.477], [-9.206, -6.466, 14.412], [-7.44, -1.237, 15.069], [-3.117, -3.033, 15.022], [-11.743, -6.463, 15.052], [-7.453, -8.242, 15.138], [-7.46, -4.707, 15.198], [-1.286, -1.304, 16.318], [-5.593, -2.992, 16.331], [-9.937, -4.734, 16.303], [-5.602, -6.468, 16.343], [-9.918, -8.186, 16.309], [-3.804, -1.285, 17.392], [-8.118, -3.019, 17.401], [-3.8, -4.735, 17.387], [-8.126, -6.471, 17.391], [-12.436, -8.193, 17.39], [-6.325, -1.285, 18.334], [-2.006, -3.008, 18.329], [-6.319, -4.738, 18.352], [-10.641, -6.467, 18.327], [-6.32, -8.194, 18.341], [-8.743, -1.276, 19.337], [-4.432, -3.006, 19.339], [-8.747, -4.735, 19.337], [-4.426, -6.458, 19.335], [-8.747, -8.195, 19.34], [-2.618, -1.277, 20.412], [-6.922, -3.005, 20.438], [-2.618, -4.727, 20.41], [-6.926, -6.468, 20.425], [-11.245, -8.18, 20.422], [-5.137, -1.27, 21.416], [-9.446, -3.004, 21.375], [-5.138, -4.742, 21.419], [-9.446, -6.458, 21.387], [-5.127, -8.187, 21.39]]}}, {"contact_face": "(112)", "contact_strains_percent": [2.8, 2.4], "area_angstrom2": 93.3, "formula": "As40Ge58In40W24", "electron_barrier_eV": -0.29, "hole_barrier_eV": 0.54, "interface_energy_J_per_m2": 1.22, "k_mesh": [4, 4, 1], "largest_force_eV_per_angstrom": 0.052, "relaxation_settled": true, "thickest_mixed_layer_angstrom": 0.1, "contact_atoms": 82, "contact_atoms_over_3.6_angstrom_from_the_semiconductors": 61, "structure_from_the_learned_potential": {"lattice_angstrom": [[4.319, 8.638, 0.0], [-8.638, 4.319, 0.0], [-1.85, 4.588, 39.691]], "species": ["Ge", "Ge", "Ge", "Ge", "Ge", "Ge", "Ge", "Ge", "W", "W", "W", "W", "Ge", "Ge", "Ge", "Ge", "Ge", "Ge", "Ge", "As", "Ge", "As", "Ge", "As", "In", "In", "In", "In", "In", "As", "As", "As", "As", "As", "In", "In", "In", "In", "In", "As", "As", "As", "As", "As", "In", "In", "In", "In", "In", "As", "As", "As", "As", "As", "In", "In", "In", "In", "In", "As", "As", "As", "As", "As", "In", "In", "In", "In", "In", "As", "As", "As", "As", "As", "In", "In", "In", "In", "In", "As", "As", "As", "As", "As", "In", "In", "In", "In", "In", "As", "As", "As", "As", "As", "In", "In", "In", "In", "In", "Ge", "As", "As", "Ge", "Ge", "Ge", "Ge", "Ge", "Ge", "Ge", "Ge", "W", "W", "W", "W", "Ge", "Ge", "Ge", "Ge", "Ge", "Ge", "Ge", "Ge", "W", "W", "W", "W", "Ge", "Ge", "Ge", "Ge", "Ge", "Ge", "Ge", "Ge", "W", "W", "W", "W", "Ge", "Ge", "Ge", "Ge", "Ge", "Ge", "Ge", "Ge", "W", "W", "W", "W", "Ge", "Ge", "Ge", "Ge", "Ge", "Ge", "Ge", "Ge", "W", "W", "W", "W"], "cartesian_positions_angstrom": [[-1.964, 6.047, -17.132], [0.278, 10.3, -17.018], [-4.052, 12.453, -17.006], [-6.271, 8.235, -16.994], [-4.113, 4.463, -16.392], [0.221, 2.328, -16.404], [-2.041, 8.85, -16.165], [2.257, 6.672, -16.13], [0.083, 4.965, -15.874], [2.498, 9.368, -15.86], [-4.11, 7.118, -15.815], [-1.786, 11.498, -15.811], [-0.234, 7.396, -15.09], [-4.392, 9.67, -15.052], [-6.261, 5.394, -15.104], [-1.874, 3.357, -15.062], [-2.3, 5.995, -14.222], [-4.125, 2.263, -14.052], [-0.012, 0.664, -14.025], [1.254, 8.669, -13.704], [1.087, 4.284, -13.662], [-3.198, 11.333, -13.651], [-5.392, 7.262, -13.571], [-0.12, 2.447, -12.364], [-1.666, 6.366, -11.537], [1.28, 6.303, -11.577], [-1.59, 10.829, -11.473], [-2.644, 2.218, -11.301], [-6.386, 6.484, -11.119], [-2.121, 8.597, -10.097], [2.066, 8.504, -10.072], [-2.222, 4.39, -9.849], [-6.424, 4.222, -9.844], [-6.421, 8.758, -9.842], [4.222, 8.6, -8.481], [-0.018, 8.595, -8.431], [-4.223, 8.703, -8.424], [0.015, 4.275, -8.367], [-4.325, 4.357, -8.257], [0.005, 10.754, -6.875], [-4.313, 6.557, -6.855], [-4.305, 10.822, -6.876], [-0.008, 2.097, -6.899], [-0.011, 6.462, -6.872], [2.16, 6.478, -5.344], [-2.16, 2.16, -5.344], [-2.16, 6.478, -5.344], [-2.16, 10.797, -5.344], [-6.478, 6.478, -5.344], [2.16, 8.638, -3.818], [-2.16, 4.319, -3.818], [-2.16, 8.638, -3.818], [-6.478, 4.319, -3.818], [2.16, 4.319, -3.818], [-4.319, 8.638, -2.29], [0.0, 0.0, -2.29], [0.0, 4.319, -2.29], [0.0, 8.638, -2.29], [-4.319, 4.319, -2.29], [-4.319, 10.797, -0.764], [0.0, 2.16, -0.764], [0.0, 6.478, -0.764], [-4.319, 2.16, -0.764], [-4.319, 6.478, -0.764], [-2.16, 6.478, 0.764], [-2.16, 10.797, 0.764], [-6.478, 6.478, 0.764], [2.16, 6.478, 0.764], [-2.16, 2.16, 0.764], [-2.16, 8.638, 2.29], [-6.478, 4.319, 2.29], [2.16, 4.319, 2.29], [2.16, 8.638, 2.29], [-2.16, 4.319, 2.29], [0.0, 4.319, 3.818], [0.0, 8.638, 3.818], [-4.319, 4.319, 3.818], [-4.319, 8.638, 3.818], [4.319, 8.638, 3.818], [0.0, 6.478, 5.344], [-4.319, 2.16, 5.344], [-4.319, 6.478, 5.344], [-4.319, 10.797, 5.344], [0.0, 2.16, 5.344], [-6.495, 6.513, 6.817], [2.138, 6.425, 6.846], [-2.173, 2.077, 6.856], [-2.151, 6.567, 6.871], [-2.113, 10.805, 6.897], [-2.188, 4.309, 8.281], [-6.427, 4.417, 8.372], [2.187, 8.546, 8.426], [2.098, 4.274, 8.441], [-2.126, 8.677, 8.552], [-4.219, 12.314, 9.766], [-4.23, 4.911, 9.792], [-4.423, 9.385, 9.84], [-0.143, 4.328, 9.891], [0.1, 8.348, 10.053], [-3.021, 6.824, 11.638], [-0.503, 6.248, 11.667], [-0.38, 2.056, 11.738], [-4.77, 3.39, 11.862], [0.848, 9.902, 12.099], [-7.991, 4.15, 12.385], [-5.432, 9.086, 12.421], [-1.627, 9.532, 13.255], [2.725, 7.348, 13.274], [1.1, 3.356, 13.143], [-3.574, 5.084, 13.396], [-1.632, 1.327, 13.935], [0.684, 5.794, 13.952], [-3.687, 7.959, 13.987], [-5.982, 3.593, 14.028], [-1.376, 3.998, 14.295], [-5.815, 6.244, 14.388], [0.579, 8.426, 14.495], [-3.689, 10.595, 14.543], [-1.566, 6.803, 15.103], [-3.758, 2.521, 15.195], [-8.08, 4.764, 15.208], [-5.869, 9.016, 15.272], [2.737, 7.383, 15.939], [-1.576, 9.56, 15.945], [0.582, 3.084, 15.872], [-3.78, 5.232, 15.947], [-5.853, 3.588, 16.624], [-1.553, 1.429, 16.568], [-3.658, 7.881, 16.576], [0.604, 5.765, 16.555], [0.534, 8.485, 17.24], [-3.786, 10.659, 17.242], [-1.628, 4.171, 17.166], [-5.937, 6.33, 17.214], [-5.913, 9.01, 17.926], [-1.581, 6.843, 17.894], [-8.072, 4.705, 17.931], [-3.742, 2.531, 17.926], [-1.549, 9.537, 18.576], [2.768, 7.382, 18.584], [-3.703, 5.199, 18.588], [0.603, 3.055, 18.552], [0.531, 5.784, 19.258], [-3.796, 7.952, 19.258], [-1.628, 1.481, 19.282], [-5.953, 3.633, 19.294], [-5.911, 6.308, 19.926], [-1.585, 4.15, 19.923], [-3.758, 10.64, 19.91], [0.56, 8.482, 19.937], [-1.558, 6.828, 20.589], [-5.889, 8.987, 20.602], [-3.707, 2.51, 20.687], [-8.031, 4.687, 20.667], [0.518, 3.098, 21.272], [-3.795, 5.247, 21.249], [2.636, 7.444, 21.265], [-1.64, 9.572, 21.244], [-5.904, 3.605, 21.944], [-1.575, 1.443, 21.947], [-3.778, 7.945, 21.891], [0.562, 5.797, 21.912]]}, "structure_relaxed_in_r2scan": {"lattice_angstrom": [[4.319, 8.638, 0.0], [-8.638, 4.319, 0.0], [-1.871, 4.555, 39.705]], "species": ["Ge", "Ge", "Ge", "Ge", "Ge", "Ge", "Ge", "Ge", "W", "W", "W", "W", "Ge", "Ge", "Ge", "Ge", "Ge", "Ge", "Ge", "As", "Ge", "As", "Ge", "As", "In", "In", "In", "In", "In", "As", "As", "As", "As", "As", "In", "In", "In", "In", "In", "As", "As", "As", "As", "As", "In", "In", "In", "In", "In", "As", "As", "As", "As", "As", "In", "In", "In", "In", "In", "As", "As", "As", "As", "As", "In", "In", "In", "In", "In", "As", "As", "As", "As", "As", "In", "In", "In", "In", "In", "As", "As", "As", "As", "As", "In", "In", "In", "In", "In", "As", "As", "As", "As", "As", "In", "In", "In", "In", "In", "Ge", "As", "As", "Ge", "Ge", "Ge", "Ge", "Ge", "Ge", "Ge", "Ge", "W", "W", "W", "W", "Ge", "Ge", "Ge", "Ge", "Ge", "Ge", "Ge", "Ge", "W", "W", "W", "W", "Ge", "Ge", "Ge", "Ge", "Ge", "Ge", "Ge", "Ge", "W", "W", "W", "W", "Ge", "Ge", "Ge", "Ge", "Ge", "Ge", "Ge", "Ge", "W", "W", "W", "W", "Ge", "Ge", "Ge", "Ge", "Ge", "Ge", "Ge", "Ge", "W", "W", "W", "W"], "cartesian_positions_angstrom": [[-1.967, 6.075, -17.12], [0.26, 10.35, -17.011], [-4.061, 12.493, -17.002], [-6.257, 8.257, -16.998], [-4.121, 4.471, -16.315], [0.202, 2.358, -16.348], [-2.039, 8.868, -16.147], [2.258, 6.694, -16.123], [0.068, 4.999, -15.893], [2.47, 9.41, -15.87], [-4.098, 7.152, -15.828], [-1.832, 11.505, -15.806], [-0.179, 7.423, -15.066], [-4.419, 9.694, -15.077], [-6.315, 5.408, -15.102], [-1.943, 3.38, -15.05], [-2.317, 5.985, -14.245], [-4.263, 2.304, -13.898], [-0.107, 0.61, -14.006], [1.254, 8.75, -13.654], [1.062, 4.287, -13.663], [-3.267, 11.34, -13.633], [-5.401, 7.269, -13.622], [-0.036, 2.405, -12.346], [-1.673, 6.356, -11.598], [1.229, 6.294, -11.557], [-1.666, 10.81, -11.481], [-2.498, 2.231, -11.341], [-6.289, 6.467, -11.171], [-2.134, 8.579, -10.095], [2.081, 8.508, -10.082], [-2.234, 4.402, -9.862], [-6.417, 4.222, -9.851], [-6.419, 8.735, -9.856], [4.224, 8.614, -8.488], [-0.008, 8.588, -8.453], [-4.234, 8.71, -8.423], [0.011, 4.265, -8.393], [-4.325, 4.346, -8.265], [0.003, 10.744, -6.872], [-4.314, 6.553, -6.855], [-4.305, 10.833, -6.872], [-0.007, 2.104, -6.889], [-0.01, 6.455, -6.878], [2.16, 6.478, -5.344], [-2.16, 2.16, -5.344], [-2.16, 6.478, -5.344], [-2.16, 10.797, -5.344], [-6.478, 6.478, -5.344], [2.16, 8.638, -3.818], [-2.16, 4.319, -3.818], [-2.16, 8.638, -3.818], [-6.478, 4.319, -3.818], [2.16, 4.319, -3.818], [-4.319, 8.638, -2.29], [0.0, 0.0, -2.29], [0.0, 4.319, -2.29], [0.0, 8.638, -2.29], [-4.319, 4.319, -2.29], [-4.319, 10.797, -0.764], [0.0, 2.16, -0.764], [0.0, 6.478, -0.764], [-4.319, 2.16, -0.764], [-4.319, 6.478, -0.764], [-2.16, 6.478, 0.764], [-2.16, 10.797, 0.764], [-6.478, 6.478, 0.764], [2.16, 6.478, 0.764], [-2.16, 2.16, 0.764], [-2.16, 8.638, 2.29], [-6.478, 4.319, 2.29], [2.16, 4.319, 2.29], [2.16, 8.638, 2.29], [-2.16, 4.319, 2.29], [0.0, 4.319, 3.818], [0.0, 8.638, 3.818], [-4.319, 4.319, 3.818], [-4.319, 8.638, 3.818], [4.319, 8.638, 3.818], [0.0, 6.478, 5.344], [-4.319, 2.16, 5.344], [-4.319, 6.478, 5.344], [-4.319, 10.797, 5.344], [0.0, 2.16, 5.344], [-6.497, 6.503, 6.826], [2.132, 6.456, 6.867], [-2.171, 2.063, 6.865], [-2.143, 6.562, 6.89], [-2.11, 10.795, 6.912], [-2.197, 4.296, 8.282], [-6.401, 4.408, 8.357], [2.224, 8.572, 8.453], [2.068, 4.281, 8.416], [-2.131, 8.665, 8.552], [-4.164, 12.213, 9.765], [-4.224, 4.91, 9.825], [-4.453, 9.379, 9.813], [-0.146, 4.326, 9.888], [0.108, 8.391, 10.054], [-3.006, 6.797, 11.662], [-0.479, 6.269, 11.646], [-0.342, 2.085, 11.736], [-4.77, 3.376, 11.874], [0.909, 9.929, 12.105], [-7.947, 4.172, 12.335], [-5.321, 9.125, 12.402], [-1.61, 9.499, 13.252], [2.762, 7.325, 13.235], [1.086, 3.391, 13.163], [-3.567, 5.066, 13.404], [-1.591, 1.328, 13.951], [0.698, 5.798, 13.994], [-3.699, 7.894, 14.03], [-5.976, 3.596, 14.041], [-1.365, 3.993, 14.256], [-5.815, 6.226, 14.367], [0.587, 8.435, 14.442], [-3.692, 10.584, 14.49], [-1.572, 6.815, 15.133], [-3.749, 2.524, 15.216], [-8.083, 4.751, 15.211], [-5.873, 9.007, 15.273], [2.732, 7.381, 15.925], [-1.584, 9.566, 15.938], [0.576, 3.078, 15.883], [-3.798, 5.217, 15.953], [-5.874, 3.577, 16.63], [-1.566, 1.421, 16.573], [-3.679, 7.892, 16.604], [0.603, 5.759, 16.573], [0.531, 8.484, 17.225], [-3.798, 10.652, 17.228], [-1.629, 4.171, 17.152], [-5.944, 6.327, 17.209], [-5.918, 9.003, 17.946], [-1.597, 6.845, 17.911], [-8.086, 4.701, 17.945], [-3.755, 2.534, 17.944], [-1.562, 9.537, 18.574], [2.755, 7.374, 18.578], [-3.708, 5.193, 18.6], [0.59, 3.053, 18.561], [0.512, 5.788, 19.283], [-3.811, 7.952, 19.292], [-1.647, 1.49, 19.292], [-5.968, 3.638, 19.317], [-5.93, 6.305, 19.938], [-1.597, 4.157, 19.923], [-3.777, 10.644, 19.922], [0.538, 8.483, 19.936], [-1.576, 6.831, 20.632], [-5.91, 8.996, 20.643], [-3.732, 2.51, 20.709], [-8.06, 4.682, 20.693], [0.514, 3.105, 21.293], [-3.804, 5.248, 21.269], [2.624, 7.449, 21.267], [-1.656, 9.573, 21.256], [-5.923, 3.609, 21.979], [-1.592, 1.451, 21.956], [-3.805, 7.93, 21.929], [0.548, 5.809, 21.956]]}}, {"contact_face": "(001)", "contact_strains_percent": [2.8, 2.8], "area_angstrom2": 93.3, "formula": "As35Ge54In39W24", "electron_barrier_eV": -0.27, "hole_barrier_eV": 0.52, "interface_energy_J_per_m2": 1.29, "k_mesh": [4, 4, 1], "largest_force_eV_per_angstrom": 0.073, "relaxation_settled": true, "thickest_mixed_layer_angstrom": 0.1, "contact_atoms": 78, "contact_atoms_over_3.6_angstrom_from_the_semiconductors": 59, "structure_from_the_learned_potential": {"lattice_angstrom": [[4.319, 8.638, 0.0], [-8.638, 4.319, 0.0], [-0.686, 4.811, 37.322]], "species": ["W", "W", "W", "W", "W", "W", "W", "W", "Ge", "Ge", "Ge", "Ge", "Ge", "Ge", "Ge", "Ge", "Ge", "Ge", "Ge", "In", "In", "In", "In", "As", "As", "As", "As", "As", "In", "In", "In", "In", "In", "As", "As", "As", "As", "As", "In", "In", "In", "In", "In", "As", "As", "As", "As", "As", "In", "In", "In", "In", "In", "As", "As", "As", "As", "As", "In", "In", "In", "In", "In", "As", "As", "As", "As", "As", "In", "In", "In", "In", "In", "As", "As", "As", "As", "As", "In", "In", "In", "In", "In", "As", "As", "As", "As", "As", "In", "In", "In", "In", "In", "Ge", "Ge", "Ge", "Ge", "Ge", "Ge", "Ge", "Ge", "Ge", "Ge", "Ge", "W", "W", "W", "W", "W", "W", "W", "W", "Ge", "Ge", "Ge", "Ge", "Ge", "Ge", "Ge", "Ge", "Ge", "Ge", "Ge", "Ge", "Ge", "Ge", "Ge", "Ge", "W", "W", "W", "W", "W", "W", "W", "W", "Ge", "Ge", "Ge", "Ge", "Ge", "Ge", "Ge", "Ge", "Ge", "Ge", "Ge", "Ge", "Ge", "Ge", "Ge", "Ge"], "cartesian_positions_angstrom": [[-0.563, 2.61, -15.397], [0.57, 10.318, -15.396], [-3.795, 12.403, -15.373], [-4.835, 4.838, -15.372], [-5.874, 8.046, -15.342], [-2.755, 9.201, -15.343], [1.682, 7.053, -15.338], [-1.675, 5.877, -15.342], [0.76, 3.982, -13.678], [-0.737, 8.914, -13.697], [2.71, 9.193, -13.967], [-2.688, 3.738, -13.973], [-6.92, 5.766, -13.934], [-1.699, 11.471, -13.937], [-4.902, 10.249, -13.928], [-3.726, 7.003, -13.926], [-0.0, 6.454, -13.31], [-1.321, 1.298, -11.58], [-2.999, 3.003, -11.587], [2.24, 6.239, -11.613], [-2.233, 6.695, -11.604], [-7.336, 6.279, -11.281], [-1.301, 10.981, -11.28], [-6.506, 8.467, -10.02], [-2.129, 8.792, -10.021], [2.244, 8.311, -9.931], [-2.241, 4.622, -9.931], [-6.479, 4.311, -9.788], [0.003, 8.626, -8.452], [0.0, 4.322, -8.45], [-4.319, 8.632, -8.485], [-4.324, 4.429, -8.3], [-4.316, 12.834, -8.297], [0.02, 10.801, -6.914], [-4.311, 6.57, -6.836], [-4.325, 10.692, -6.834], [-0.018, 2.145, -6.913], [0.001, 6.473, -6.901], [2.16, 6.478, -5.344], [-2.16, 2.16, -5.344], [-2.16, 6.478, -5.344], [-2.16, 10.797, -5.344], [-6.478, 6.478, -5.344], [2.16, 8.638, -3.818], [-2.16, 4.319, -3.818], [-2.16, 8.638, -3.818], [-6.478, 4.319, -3.818], [2.16, 4.319, -3.818], [-4.319, 8.638, -2.29], [0.0, 0.0, -2.29], [0.0, 4.319, -2.29], [0.0, 8.638, -2.29], [-4.319, 4.319, -2.29], [-4.319, 10.797, -0.764], [0.0, 2.16, -0.764], [0.0, 6.478, -0.764], [-4.319, 2.16, -0.764], [-4.319, 6.478, -0.764], [-2.16, 6.478, 0.764], [-2.16, 10.797, 0.764], [-6.478, 6.478, 0.764], [2.16, 6.478, 0.764], [-2.16, 2.16, 0.764], [-2.16, 8.638, 2.29], [-6.478, 4.319, 2.29], [2.16, 4.319, 2.29], [2.16, 8.638, 2.29], [-2.16, 4.319, 2.29], [0.0, 4.319, 3.818], [0.0, 8.638, 3.818], [-4.319, 4.319, 3.818], [-4.319, 8.638, 3.818], [4.319, 8.638, 3.818], [0.0, 6.478, 5.344], [-4.319, 2.16, 5.344], [-4.319, 6.478, 5.344], [-4.319, 10.797, 5.344], [0.0, 2.16, 5.344], [-6.48, 6.538, 6.891], [2.166, 6.515, 6.9], [-2.134, 2.128, 6.844], [-2.154, 6.443, 6.855], [-2.194, 10.835, 6.805], [-2.147, 8.671, 8.303], [-2.177, 4.262, 8.372], [-6.518, 4.313, 8.363], [2.173, 8.673, 8.487], [-6.434, 8.702, 8.498], [-4.372, 3.576, 9.748], [-0.051, 9.241, 9.834], [-0.054, 4.393, 9.939], [-4.188, 8.348, 9.914], [-4.277, 12.988, 9.997], [-0.616, 6.794, 11.283], [-4.245, 5.919, 11.263], [0.376, 2.3, 11.66], [-4.392, 11.891, 12.557], [-3.33, 8.68, 12.573], [-0.218, 9.555, 12.628], [-2.282, 5.282, 12.659], [1.364, 6.513, 12.593], [-5.554, 4.208, 12.679], [-6.181, 7.637, 12.502], [-1.879, 1.948, 12.521], [-1.243, 7.481, 13.973], [-4.421, 6.42, 13.993], [-7.669, 5.311, 13.995], [-2.29, 10.73, 14.004], [-5.488, 9.669, 13.997], [2.003, 8.563, 14.048], [-3.454, 3.201, 14.074], [-0.175, 4.251, 13.99], [0.886, 6.37, 15.208], [-6.616, 7.504, 15.183], [-3.34, 8.554, 15.253], [-2.293, 5.314, 15.281], [-1.189, 2.112, 15.185], [-4.441, 11.834, 15.253], [-5.571, 4.292, 15.309], [-0.152, 9.651, 15.294], [-1.212, 7.48, 16.675], [-0.136, 4.236, 16.653], [-5.546, 9.654, 16.658], [-4.462, 6.431, 16.685], [-3.363, 3.166, 16.694], [2.028, 8.567, 16.678], [-7.721, 5.36, 16.678], [-2.314, 10.732, 16.678], [-3.381, 8.581, 17.973], [-2.299, 5.332, 17.981], [0.942, 6.407, 17.97], [-6.629, 7.499, 17.97], [-5.55, 4.258, 18.011], [-0.145, 9.65, 18.007], [-1.228, 2.093, 17.978], [-4.457, 11.817, 17.985], [-1.205, 7.515, 19.302], [-0.149, 4.254, 19.296], [-5.531, 9.659, 19.298], [-4.474, 6.396, 19.305], [-3.427, 3.165, 19.33], [1.999, 8.583, 19.317], [-7.682, 5.322, 19.32], [-2.257, 10.746, 19.324], [-3.357, 8.594, 20.683], [-2.324, 5.316, 20.689], [0.944, 6.402, 20.716], [-6.627, 7.507, 20.712], [-5.559, 4.26, 20.875], [-0.124, 9.653, 20.881], [-1.245, 2.102, 20.713], [-4.44, 11.808, 20.718]]}, "structure_relaxed_in_r2scan": {"lattice_angstrom": [[4.319, 8.638, 0.0], [-8.638, 4.319, 0.0], [-0.663, 4.79, 37.315]], "species": ["W", "W", "W", "W", "W", "W", "W", "W", "Ge", "Ge", "Ge", "Ge", "Ge", "Ge", "Ge", "Ge", "Ge", "Ge", "Ge", "In", "In", "In", "In", "As", "As", "As", "As", "As", "In", "In", "In", "In", "In", "As", "As", "As", "As", "As", "In", "In", "In", "In", "In", "As", "As", "As", "As", "As", "In", "In", "In", "In", "In", "As", "As", "As", "As", "As", "In", "In", "In", "In", "In", "As", "As", "As", "As", "As", "In", "In", "In", "In", "In", "As", "As", "As", "As", "As", "In", "In", "In", "In", "In", "As", "As", "As", "As", "As", "In", "In", "In", "In", "In", "Ge", "Ge", "Ge", "Ge", "Ge", "Ge", "Ge", "Ge", "Ge", "Ge", "Ge", "W", "W", "W", "W", "W", "W", "W", "W", "Ge", "Ge", "Ge", "Ge", "Ge", "Ge", "Ge", "Ge", "Ge", "Ge", "Ge", "Ge", "Ge", "Ge", "Ge", "Ge", "W", "W", "W", "W", "W", "W", "W", "W", "Ge", "Ge", "Ge", "Ge", "Ge", "Ge", "Ge", "Ge", "Ge", "Ge", "Ge", "Ge", "Ge", "Ge", "Ge", "Ge"], "cartesian_positions_angstrom": [[-0.576, 2.587, -15.372], [0.585, 10.337, -15.374], [-3.817, 12.399, -15.367], [-4.818, 4.846, -15.362], [-5.866, 8.061, -15.317], [-2.759, 9.208, -15.322], [1.696, 7.063, -15.337], [-1.694, 5.863, -15.326], [0.774, 3.918, -13.609], [-0.764, 9.008, -13.61], [2.701, 9.151, -13.952], [-2.69, 3.764, -13.953], [-6.875, 5.788, -13.94], [-1.752, 11.452, -13.945], [-4.925, 10.225, -13.896], [-3.725, 7.053, -13.89], [0.0, 6.456, -13.312], [-1.332, 1.268, -11.587], [-2.987, 3.029, -11.585], [2.279, 6.187, -11.633], [-2.273, 6.756, -11.638], [-7.361, 6.286, -11.318], [-1.28, 10.978, -11.319], [-6.515, 8.446, -9.989], [-2.119, 8.816, -9.991], [2.234, 8.267, -9.944], [-2.231, 4.674, -9.949], [-6.477, 4.314, -9.824], [0.014, 8.629, -8.445], [-0.011, 4.321, -8.446], [-4.316, 8.634, -8.483], [-4.321, 4.449, -8.332], [-4.313, 12.82, -8.329], [0.02, 10.822, -6.912], [-4.313, 6.569, -6.826], [-4.324, 10.699, -6.826], [-0.019, 2.13, -6.912], [-0.0, 6.475, -6.887], [2.16, 6.478, -5.344], [-2.16, 2.16, -5.344], [-2.16, 6.478, -5.344], [-2.16, 10.797, -5.344], [-6.478, 6.478, -5.344], [2.16, 8.638, -3.818], [-2.16, 4.319, -3.818], [-2.16, 8.638, -3.818], [-6.478, 4.319, -3.818], [2.16, 4.319, -3.818], [-4.319, 8.638, -2.29], [0.0, 0.0, -2.29], [0.0, 4.319, -2.29], [0.0, 8.638, -2.29], [-4.319, 4.319, -2.29], [-4.319, 10.797, -0.764], [0.0, 2.16, -0.764], [0.0, 6.478, -0.764], [-4.319, 2.16, -0.764], [-4.319, 6.478, -0.764], [-2.16, 6.478, 0.764], [-2.16, 10.797, 0.764], [-6.478, 6.478, 0.764], [2.16, 6.478, 0.764], [-2.16, 2.16, 0.764], [-2.16, 8.638, 2.29], [-6.478, 4.319, 2.29], [2.16, 4.319, 2.29], [2.16, 8.638, 2.29], [-2.16, 4.319, 2.29], [0.0, 4.319, 3.818], [0.0, 8.638, 3.818], [-4.319, 4.319, 3.818], [-4.319, 8.638, 3.818], [4.319, 8.638, 3.818], [0.0, 6.478, 5.344], [-4.319, 2.16, 5.344], [-4.319, 6.478, 5.344], [-4.319, 10.797, 5.344], [0.0, 2.16, 5.344], [-6.486, 6.542, 6.905], [2.156, 6.536, 6.903], [-2.131, 2.127, 6.865], [-2.147, 6.468, 6.886], [-2.193, 10.863, 6.842], [-2.128, 8.69, 8.351], [-2.179, 4.276, 8.379], [-6.53, 4.356, 8.405], [2.167, 8.672, 8.495], [-6.473, 8.72, 8.495], [-4.375, 3.608, 9.795], [-0.013, 9.367, 9.863], [-0.073, 4.338, 9.99], [-4.229, 8.392, 9.907], [-4.295, 12.946, 10.067], [-0.726, 6.766, 11.301], [-4.287, 5.996, 11.261], [0.308, 2.362, 11.868], [-4.405, 11.855, 12.542], [-3.308, 8.639, 12.546], [-0.283, 9.472, 12.595], [-2.323, 5.168, 12.597], [1.293, 6.458, 12.601], [-5.529, 4.193, 12.644], [-6.09, 7.732, 12.364], [-2.2, 1.769, 12.238], [-1.221, 7.448, 13.964], [-4.413, 6.401, 13.937], [-7.637, 5.236, 13.992], [-2.292, 10.713, 13.929], [-5.451, 9.676, 13.945], [2.041, 8.527, 13.996], [-3.435, 3.166, 14.026], [-0.11, 4.277, 13.933], [0.937, 6.364, 15.217], [-6.592, 7.476, 15.118], [-3.318, 8.532, 15.23], [-2.27, 5.279, 15.236], [-1.176, 2.106, 15.067], [-4.424, 11.815, 15.248], [-5.541, 4.261, 15.287], [-0.116, 9.615, 15.268], [-1.2, 7.461, 16.663], [-0.117, 4.203, 16.622], [-5.518, 9.623, 16.637], [-4.44, 6.409, 16.661], [-3.32, 3.136, 16.673], [2.057, 8.572, 16.66], [-7.713, 5.358, 16.658], [-2.29, 10.706, 16.664], [-3.37, 8.556, 17.967], [-2.271, 5.323, 17.965], [0.976, 6.393, 17.956], [-6.604, 7.485, 17.95], [-5.517, 4.238, 18.016], [-0.124, 9.621, 18.012], [-1.201, 2.069, 17.95], [-4.429, 11.799, 17.986], [-1.182, 7.499, 19.293], [-0.125, 4.233, 19.272], [-5.507, 9.645, 19.286], [-4.458, 6.371, 19.289], [-3.413, 3.137, 19.319], [2.027, 8.561, 19.307], [-7.659, 5.3, 19.311], [-2.242, 10.733, 19.318], [-3.316, 8.571, 20.669], [-2.316, 5.295, 20.667], [0.954, 6.381, 20.702], [-6.589, 7.493, 20.694], [-5.537, 4.246, 20.901], [-0.112, 9.625, 20.901], [-1.229, 2.088, 20.707], [-4.41, 11.789, 20.726]]}}], "notes_on_the_results": {"notes": ["at electron barriers under 0.11 eV the Fermi level is inside r²SCAN's own conduction band, whose electrons may hold the barrier up", "the search could add or remove atoms at the chemical potentials given, as if from a reservoir, and the interface energy includes what that gained; had the two crystals been their only source, with pure elements left over, the same cells would give 1.29 J/m², or less if those elements reacted in turn"]}, "run_times": ["structure search with the learned potential PET-MAD, 5 runs (130 to 202 atoms): 714 to 1,073 s each on 16 vCPUs (AMD EPYC).", "r²SCAN relaxation in our DFT code (202 atoms): 513 s on 60 vCPUs (AMD EPYC).", "r²SCAN single point in our DFT code (202 atoms): 602 s on 60 vCPUs (AMD EPYC).", "r²SCAN relaxation in our DFT code, 3 runs (130 to 162 atoms): 337 to 647 s each on 16 vCPUs (AMD EPYC, Intel Xeon).", "r²SCAN single point in our DFT code, 3 runs (130 to 162 atoms): 168 to 471 s each on 60 vCPUs (Intel Xeon)."]}